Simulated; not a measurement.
{"formula": "Na4Y3UTe8", "space_group": "R-3m", "property": "refractive index and optical absorption", "method": {"name": "r²SCAN+rVV10 by independent particles, moved to HSE06's gap, without excitons, local fields, phonons or spin–orbit coupling", "program": "dft", "known_error": "In our test on PbTe, whose gap spin–orbit coupling nearly closes, this method falsely made it a solar cell of 28% efficiency."}, "notes": ["Spin–orbit coupling, which is left out, splits a partly filled f shell, and may change the gap and this spectrum markedly.", "The onsets share the error of HSE06's gap. We have no test on such magnets, and in our tests on four magnetic dioxides of actinides HSE06 missed the measured gap by 0.3 eV on average.", "The remaining notes are on the crystal's structure and ground state.", "A partly filled 5f shell has several states in r²SCAN, and a calculation can end in one that is up to 0.1 eV per atom above the lowest, with another gap and another ranking of the magnetic orders.", "The ground state's moments on uranium are the spins alone, without the orbital moments that spin–orbit coupling brings. The real moments on uranium, and their order, may be quite different, or they may vanish.", "The ground state's band edges weren't searched for again with spin–orbit coupling, so its gap with that may be too wide. The ground state's two gaps alone don't show whether spin–orbit coupling has inverted the bands.", "With spin–orbit coupling a gap in r²SCAN+rVV10 is usually too narrow, unless the bands are inverted, so it needn't be nearer the real one than the gap without.", "r²SCAN+rVV10 can choose the wrong magnetic order, or give one to a crystal that really has none."], "caution": "Some of these results are doubtful; see the notes after them.", "values": {"refractive_index_at_long_wavelengths": 2.57, "electronic_permittivity": 6.59, "refractive_index_at_589_nm": 2.57, "refractive_index_at_589_nm_by_polarisation": {"across c": 2.6, "along c": 2.5}, "birefringence_at_long_wavelengths": 0.213, "birefringence_at_589_nm": 0.113, "abbe_number": null, "onset_of_direct_absorption_at_1_per_μm_eV": 1.33, "onset_above_band_gap_eV": 0.03, "onset_of_direct_absorption_at_10_per_μm_eV": 3.52, "direct_absorption_at_589_nm_per_μm": 3.1, "efficiency_of_an_ideal_solar_cell_0.5_μm_thick_by_direct_absorption_percent": 29.3}, "structure": {"cell": {"a": 8.854, "c": 22.301}, "sites": [["Na", "3a", 0, 0, 0], ["Na", "9e", 0.5, 0, 0], ["Y", "9d", 0.5, 0, 0.5], ["U", "3b", 0, 0, 0.5], ["Te", "6c", 0, 0, 0.245], ["Te", "18h", 0.1636, 0.8364, 0.0872]], "relaxed_in": "r²SCAN+rVV10", "starting_structure": "a calculated one from the Alexandria database"}, "ground_state": {"method": "r²SCAN+rVV10", "program": "dft", "energy_above_hull_meV_per_atom": 3, "magnetic_order": "antiferromagnetic", "kind_of_order_is_decided_in_this_method": false}, "notes_on_the_results": {"notes": ["Spin–orbit coupling takes much of r²SCAN+rVV10's gap, so this spectrum, which lacks it, may be far from the real one.", "Every transition is moved up by 0.91 eV, which makes the least direct gap 1.32 eV, as in HSE06. That is also its band gap, to within 0.02 eV. The calculated cell, of 32 atoms, is nearly 8 copies of a smaller one, whose bands it folds together, so the least direct gap here may be an indirect gap of that smaller cell.", "The transition across r²SCAN+rVV10's least direct gap is weak: its Kane energy 2|p|²/m is 0.11 eV, as a mean over polarisations (0.14 across c and 0.04 along c). Several states lie at each end, and the Kane energy is summed over those at one end. The first transition at that point whose mean Kane energy is 1 eV or more lies 2.11 eV higher.", "The polarisations' onsets lie close together: their spread, from where one reaches 1 per μm to where all do, is 0.03 eV.", "Up to 8 eV, the mean ε₂, smoothed by 0.1 eV, has peaks of 1.6 at 1.6 eV, 13 at 3.8 eV and 9.7 at 5.9 eV.", "Light of 589 nm lies above the direct gap, so the index there is the real part of a complex one, which we haven't tested and which can change fast with the wavelength. The mean index rises by 0.2046 from 656 to 486 nm, for an Abbe number of 7.7, which doesn't count, since the crystal absorbs at or near those wavelengths.", "Sunlight (AM1.5G) offers 35.8 mA/cm² above the band gap of 1.30 eV, of which a film 500 nm thick on a mirror, with no reflection at its front, absorbs 31.8. With only the radiative loss of a perfect absorber with that gap, a film's efficiency would be 29.3%. That is as uncertain as the absorption near the edge.", "The shift exceeds the gap that it corrects, so the strength of the absorption near the edge is uncertain. Where that absorption is strong, the index is uncertain too, even at long wavelengths. In a magnet one shift for all transitions is crude, and those within an ion's own shell, which colour many such crystals, are missing. With uranium, spin–orbit coupling could lower the edge by anything from almost nothing to about 1.2 eV, and no value from this spectrum is corrected for that. If p, d or f levels of uranium and Te form a band edge, spin–orbit coupling mixes them, which can brighten a weak or forbidden transition, though not one that parity forbids. r²SCAN+rVV10 misplaces the f levels of uranium, so the transitions from or to them are unreliable.", "The order of its spins splits polarisations that the given structure makes alike, so the spread of the onsets is unsure, and the birefringence may owe something to that order.", "The remaining notes are on the crystal's structure and ground state.", "In r²SCAN+rVV10, a gap as narrow as this crystal's is often half the real one, or less."]}, "run_times": {"this_property": ["HSE06 single point with band energies, 2 runs (32 atoms, 4 k-points, bands at 4 k-points, spin-polarised): 11 to 14 min each on 32 vCPUs.", "PBEsol+U single point (32 atoms, 4 k-points, spin-polarised): 4.6 min on 16 vCPUs (Intel Xeon).", "PBEsol+U single point (32 atoms, 4 k-points, spin-polarised): 58 s on 4 vCPUs (Intel Xeon).", "PBEsol+U search for the lowest filling of the orbitals (32 atoms, 4 k-points, spin-polarised, light settings): 18 min on 4 vCPUs (Intel Xeon).", "r²SCAN+rVV10 single point with independent-particle optics, 2 runs (32 atoms, 36 k-points, spin-polarised): 12 min (1 k-point for the optics, 96 empty bands) and 79 min (228 empty bands, k·p interpolation between the k-points) on 32 vCPUs.", "Together these used 64 vCPU-hours."]}}